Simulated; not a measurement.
{"series": "added X (3.5 per nm², or 1/4 for each (1×1) cell of the unreconstructed face), on bare W(110)", "what_changes": "the halogen X", "about": "These values are gathered from the members' own records, and the series may have further members that aren't given here. A pair of members is compared in the methods that have both. The methods disagree on it if two put it in opposite orders, each by more than any stated margin, and it's otherwise too close to tell if one is within that margin. Signs are counted likewise. A percentage is null where the mean size is within the margin. Agreement between methods doesn't show that they're right.", "quantities": [{"quantity": "the mean energy of 1/2 X₂(g) → X(surface), in eV", "methods_and_checks": ["r²SCAN+rVV10, on the lowest structures that a search on learned potentials and DFT's relaxations found. A mean or a change counts from the starting surface. RPBE and rev-vdW-DF2 are single points on the r²SCAN+rVV10 structures and lattice, and of those only rev-vdW-DF2 has dispersion. The cell keeps the untreated lattice, so a modified layer can be strained. Energies have no zero-point, thermal or spin–orbit terms, and none is a barrier. Against measurements, r²SCAN+rVV10 overbound atoms on metals by a mean 12% of their bonds (28% for halogens), where RPBE erred by 5%, and its shifts of levels were off by 38%. Both missed our marks."], "members": [{"member": "F", "note": "The added atoms lie on the surface, and break none of its back bonds.", "r²SCAN+rVV10": -4.19, "RPBE": -3.54, "rev-vdW-DF2": -3.92}, {"member": "Cl", "note": "The added atoms lie on the surface, and break none of its back bonds.", "r²SCAN+rVV10": -3.08, "RPBE": -2.34, "rev-vdW-DF2": -2.83}, {"member": "Br", "note": "The added atoms lie on the surface, and break none of its back bonds.", "r²SCAN+rVV10": -2.89, "RPBE": -2.13, "rev-vdW-DF2": -2.64}, {"member": "I", "note": "The added atoms lie on the surface, and break none of its back bonds.", "r²SCAN+rVV10": -2.73, "RPBE": -1.93, "rev-vdW-DF2": -2.48}], "agreement": {"margin": 0.03, "all methods": {"on_each_member's_sign": {"agree": 4, "disagree": 0}, "on_each_pair's_order": {"agree": 6, "disagree": 0}}, "RPBE against r²SCAN+rVV10": {"on_each_member's_sign": {"agree": 4, "disagree": 0}, "on_each_pair's_order": {"agree": 6, "disagree": 0}, "mean_difference": 0.738, "mean_absolute_difference_as_percent_of_the_mean_size": 22.9, "mean_absolute_difference_in_changes_between_members_as_percent_of_their_mean_size": 10.3}, "rev-vdW-DF2 against r²SCAN+rVV10": {"on_each_member's_sign": {"agree": 4, "disagree": 0}, "on_each_pair's_order": {"agree": 6, "disagree": 0}, "mean_difference": 0.255, "mean_absolute_difference_as_percent_of_the_mean_size": 7.9, "mean_absolute_difference_in_changes_between_members_as_percent_of_their_mean_size": 1.3}}}, {"quantity": "the change of the work function, in eV", "methods_and_checks": ["r²SCAN+rVV10, on the lowest structures that a search on learned potentials and DFT's relaxations found. A mean or a change counts from the starting surface. RPBE and rev-vdW-DF2 are single points on the r²SCAN+rVV10 structures and lattice, and of those only rev-vdW-DF2 has dispersion. The cell keeps the untreated lattice, so a modified layer can be strained. Energies have no zero-point, thermal or spin–orbit terms, and none is a barrier. Against measurements, r²SCAN+rVV10 overbound atoms on metals by a mean 12% of their bonds (28% for halogens), where RPBE erred by 5%, and its shifts of levels were off by 38%. Both missed our marks."], "members": [{"member": "F", "r²SCAN+rVV10": 0.18, "RPBE": 0.17, "rev-vdW-DF2": 0.19}, {"member": "Cl", "r²SCAN+rVV10": -0.43, "RPBE": -0.37, "rev-vdW-DF2": -0.4}, {"member": "Br", "r²SCAN+rVV10": -0.61, "RPBE": -0.56, "rev-vdW-DF2": -0.59}, {"member": "I", "r²SCAN+rVV10": -0.83, "RPBE": -0.76, "rev-vdW-DF2": -0.82}], "agreement": {"margin": 0.03, "all methods": {"on_each_member's_sign": {"agree": 4, "disagree": 0}, "on_each_pair's_order": {"agree": 6, "disagree": 0}}, "RPBE against r²SCAN+rVV10": {"on_each_member's_sign": {"agree": 4, "disagree": 0}, "on_each_pair's_order": {"agree": 6, "disagree": 0}, "mean_difference": 0.0425, "mean_absolute_difference_as_percent_of_the_mean_size": 9.3, "mean_absolute_difference_in_changes_between_members_as_percent_of_their_mean_size": 7.8}, "rev-vdW-DF2 against r²SCAN+rVV10": {"on_each_member's_sign": {"agree": 4, "disagree": 0}, "on_each_pair's_order": {"agree": 6, "disagree": 0}, "mean_difference": 0.0175, "mean_absolute_difference_as_percent_of_the_mean_size": 3.4, "mean_absolute_difference_in_changes_between_members_as_percent_of_their_mean_size": 2.2}}}, {"quantity": "the energy to take off W(g), in eV", "methods_and_checks": ["r²SCAN+rVV10. Each value is one local removal from the lowest structure that a search found, with ligands from within 5 Å. What stays behind was only relaxed, so a value is an upper bound, and can jump by several eV between members with the atom that was within reach and how well its hole heals. All the methods share those structures, so their agreement doesn't make such a jump a trend in etching. None has been checked against a measurement. RPBE and rev-vdW-DF2 are single points on the r²SCAN+rVV10 structures and lattice, and of those only rev-vdW-DF2 has dispersion. The cell keeps the untreated lattice, so a modified layer can be strained. Energies have no zero-point, thermal or spin–orbit terms, and none is a barrier."], "members": [{"member": "F", "note": "Bonds cut: 6 W–W and 1 W–F.", "r²SCAN+rVV10": 9.27, "RPBE": 8.24, "rev-vdW-DF2": 9.53}, {"member": "Cl", "note": "Bonds cut: 6 W–W and 1 W–Cl.", "r²SCAN+rVV10": 9.43, "RPBE": 8.54, "rev-vdW-DF2": 9.76}, {"member": "Br", "note": "Bonds cut: 6 W–W and 1 W–Br.", "r²SCAN+rVV10": 9.57, "RPBE": 8.7, "rev-vdW-DF2": 9.89}, {"member": "I", "note": "Bonds cut: 6 W–W and 1 W–I.", "r²SCAN+rVV10": 9.75, "RPBE": 8.91, "rev-vdW-DF2": 10.02}], "agreement": {"margin": 0.03, "all methods": {"on_each_member's_sign": {"agree": 4, "disagree": 0}, "on_each_pair's_order": {"agree": 6, "disagree": 0}}, "RPBE against r²SCAN+rVV10": {"on_each_member's_sign": {"agree": 4, "disagree": 0}, "on_each_pair's_order": {"agree": 6, "disagree": 0}, "mean_difference": -0.908, "mean_absolute_difference_as_percent_of_the_mean_size": 9.5, "mean_absolute_difference_in_changes_between_members_as_percent_of_their_mean_size": 37.3}, "rev-vdW-DF2 against r²SCAN+rVV10": {"on_each_member's_sign": {"agree": 4, "disagree": 0}, "on_each_pair's_order": {"agree": 6, "disagree": 0}, "mean_difference": 0.295, "mean_absolute_difference_as_percent_of_the_mean_size": 3.1, "mean_absolute_difference_in_changes_between_members_as_percent_of_their_mean_size": 16.5}}}]}